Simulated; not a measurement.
{"step": "CHCHCCHC* → CHCHCCH* + C*", "face": "NiAl(100)", "about": "Part of a network of reactions for the thermal atomic layer deposition of NiAl on itself. The slab was cut from the crystal at rev-vdW-DF2's lattice (a = 2.881 Å), and is 8.6 Å thick, with its lowest 57% of atoms held and Al outermost. In rev-vdW-DF2 its surface energy is 26% above that of the lowest face that was tried, (110), at chemical potentials midway between those of the film's equilibria with its two neighbouring solids. In rev-vdW-DF2's tests of this slab with Cl, CO and an adatom, a finer k-mesh than the energies' moved an energy of adsorption by up to 0.02 eV (1.4%), a wider cell (where the site was the same) by 0.007 eV (0.4%), and more held layers by 0.03 eV (1.9%), where the percentages are of those energies' mean size.", "method": "Plane-wave PAW DFT in our DFT code. rev-vdW-DF2 made the structures and vibrations, from starts that learned potentials proposed, and r²SCAN+rVV10, optB88-vdW and RPBE are single points on those structures. optB88-vdW is close kin to rev-vdW-DF2, so their agreement shows little, and RPBE has no dispersion, so it binds large fragments too weakly. A star marks what is adsorbed. Each fragment is alone in its cell on a clean face, where a film that grows is crowded and rough. Energies are electronic, with no zero-point energy unless they say so. The slab is Al48Ni36, with its lowest 48 atoms held, in a cell of 1.00 nm² by 25 Å, with a dipole correction. Its k-mesh is 2×2 shifted for structures and 3×3 shifted for energies, which are extrapolated from a Gaussian smearing of 0.2 eV. Each energy had a search for lower electronic states. rev-vdW-DF2's also tested for a magnet, and the other methods have spin only where it found one. Wavenumbers are with the slab held still, so by the reduced mass the stretch of a bond to one of its atoms is too low, by up to about half where that atom is much the lighter. Reactants and products are each at their lowest found, and apart, from runs that aren't among those timed here. Atoms count as bonded within 1.22 times the sum of their covalent radii plus 0.1 Å, and hollows of different stacking aren't told apart.", "search": "The learned potential PET-MAD began 18 scans and 40 guesses with the bonds half made, and refined the lowest, which it also tried at 24 other places. Another learned potential climbed from 32 copies of the lowest tops. DFT tried 1 of the lowest paths, and a lower one may exist. Moves between sites and conformers are taken to be faster than the step. One calculator jumped between all these structures, which is the likely cause of any warning on its trajectory's energy.", "known_errors": ["Against 15 barriers of small molecules on Ru, Rh, Ir and NiAl, derived from measurements (three are those of functionals that match molecular beams, one of them RPBE), the mean absolute error was 0.41 eV (46% of the mean size) in rev-vdW-DF2, 0.50 (55%) in r²SCAN+rVV10, 0.35 (39%) in optB88-vdW and 0.16 (18%) in RPBE. On average rev-vdW-DF2 put the 7 from the gas 0.56 eV (77%) too low, the 5 splittings on the surface 0.29 eV (31%) too low and the 3 recombinations 0.28 eV (22%) too high. In rev-vdW-DF2, 29 differences between them of over 0.2 eV (0.87 on average) were 58% off, and 86% had the right sign. So rev-vdW-DF2 missed our pass mark (0.2 eV and 25%, with differences under 50% off and 85% right in sign). RPBE met it. Trends between faces are barely tested. No measured case had a halogen, a precursor or a large ligand, or was on Mo or a silicide.", "A random 162 steps were searched again on PET-MAD alone, about three times as hard and from another seed. In rev-vdW-DF2 its top was over 0.1 eV lower (about 14% of a typical barrier) in 24, and that much higher in 11. Only 10 of the lower ones were converged saddles that lead to the products, and those were at most 0.5 eV lower.", "As a test of the program alone, VASP made r²SCAN+rVV10 single points on the same structures for 1099 steps of smaller fragments without spin. Its barriers differed from our DFT code's by a mean 0.004 eV (0.6% of their mean size), and by at most 0.03."], "outcome": "The top is a saddle that was converged on DFT's forces, with a negative curvature along its mode. DFT relaxations from its two sides gave the structures before and after it. Those could stop at 0.05 eV/Å, so either may be a shelf and no true minimum.", "top_above_the_reactants_eV": {"rev-vdW-DF2": 1.2, "r²SCAN+rVV10": 1.23, "optB88-vdW": 1.19, "RPBE": 1.27, "range": "0.08 eV, 7% of their mean size (0.04 eV without RPBE)"}, "reaction_energy_eV": {"rev-vdW-DF2": -0.45, "r²SCAN+rVV10": -0.48, "optB88-vdW": -0.51, "RPBE": -0.46, "range": "0.06 eV, 13% of their mean size (0.06 eV without RPBE)", "signs": "agree"}, "rates": {"about": "By transition-state theory, at kT/h over the highest in free energy of the top and the two sides, with no tunnelling, diffusion or count of equivalent paths. Where two fragments meet, a constant is per site, and is to be multiplied by both coverages. The adsorbate's atoms vibrate harmonically on a rigid slab, with imaginary modes and those under 50 cm⁻¹ raised to that, which understates the entropy of what is loosely bound.", "°C": [200, 300, 400], "forward": {"rev-vdW-DF2_zero_point_change_to_the_top_eV": -0.07, "rev-vdW-DF2_prefactor_over_the_top_at_300_°C_per_s": "3.8e+12", "log10_rate_constant_per_s": {"rev-vdW-DF2": [0.5, 2.6, 4.1], "r²SCAN+rVV10": [0.2, 2.4, 3.9], "optB88-vdW": [0.6, 2.7, 4.2], "RPBE": [-0.2, 2.1, 3.7], "range": [0.8, 0.6, 0.5], "range_without_RPBE": [0.4, 0.3, 0.3]}}, "backward": {"rev-vdW-DF2_zero_point_change_to_the_top_eV": 0.0, "rev-vdW-DF2_prefactor_over_the_top_at_300_°C_per_s": "6.3e+12", "log10_rate_constant_per_s": {"rev-vdW-DF2": [-4.9, -1.8, 0.4], "r²SCAN+rVV10": [-5.4, -2.2, 0.1], "optB88-vdW": [-5.3, -2.1, 0.1], "RPBE": [-5.5, -2.3, -0.1], "range": [0.6, 0.5, 0.5], "range_without_RPBE": [0.5, 0.4, 0.3]}}}, "in_rev-vdW-DF2": {"apart": {"CHCHCCHC*": "C to 2 Al (×3); C to 1 Al", "CHCHCCH*": "C to 2 Al (×3); C to 1 Al", "C*": "C to 4 Al and 1 Ni"}, "along_the_path": {"before": {"eV_against_the_top_on_the_structures_mesh": -0.36, "parting_C1–C2_Å": 1.57, "bonded": "C to 4 Al and 1 Ni; C to 2 Al (×3)"}, "top": {"eV_against_the_top_on_the_structures_mesh": 0.0, "parting_C1–C2_Å": 2.17, "bonded": "C to 4 Al and 1 Ni; C to 2 Al (×3)"}, "after": {"eV_against_the_top_on_the_structures_mesh": -0.98, "parting_C1–C2_Å": 3.27, "bonded": "C to 4 Al and 1 Ni; C to 2 Al (×3); C to 1 Al"}}, "at_the_top": {"bonds_to_the_slab_Å": {"C1–Al(s)": [1.98, 2.01, 2.11, 2.15], "C1–Ni(s)": [2.14], "C2–Al(s)": [2.03, 2.35], "C4–Al(s)": [2.05, 2.06], "C7–Al(s)": [2.06, 2.15]}, "own_bonds_Å": {"C2–H3": 1.1, "C2–C4": 1.49, "C4–C5": 1.43, "C5–H6": 1.1, "C5–C7": 1.44, "C7–H8": 1.1}, "bader_charge_e": -5.04, "bader_charges_e": {"C1": -2.27, "C2": -0.66, "H3": 0.04, "C4": -1.0, "C5": -0.06, "H6": 0.02, "C7": -1.11, "H8": 0.01}, "work_function_eV": {"clean": 4.22, "with_it": 4.03}, "d_band_centre_of_the_bonded_atoms_when_clean_eV": -1.98, "largest_move_of_a_slab_atom_Å": 0.3, "wavenumbers_cm-1": "80i 218 230 325 338 385 425 466 490 542 579 605 749 812 878 938 1064 1091 1182 1204 1335 2928 2967 2976", "structure_Å": "C1 0.00 0.00 0.55; C2 -1.08 -1.53 1.66; H3 -0.85 -1.06 2.63; C4 -0.52 -2.89 1.44; C5 0.66 -3.38 2.09; H6 1.03 -2.80 2.96; C7 1.45 -4.50 1.68; H8 2.19 -4.81 2.44; Ni(s) -0.22 -0.03 -1.57; Al(s) -2.06 -0.51 0.19; Al(s) -0.49 1.89 0.06; Al(s) 1.88 0.29 0.00; Al(s) 0.31 -1.95 -0.19; Al(s) -1.32 -4.12 0.01; Al(s) 1.02 -5.85 0.19; Al(s) 2.61 -3.69 0.05"}}, "run_times": ["a search for a fragment's poses with the learned potential PET-MAD (92 atoms): 522 s on 16 vCPUs (Intel Xeon).", "a search for a step's saddles with the learned potential PET-MAD (92 atoms): 1,275 s on 16 vCPUs (AMD EPYC).", "rev-vdW-DF2 search for a saddle and its ends in our DFT code, with the learned potential PET-MAD choosing the steps (92 atoms): 357 s on 16 vCPUs (AMD EPYC).", "rev-vdW-DF2 relaxation of a slab in our DFT code (84 atoms): 53 s on 16 vCPUs (Intel Xeon).", "rev-vdW-DF2 single point on a slab in our DFT code, with a search for lower electronic states, 3 runs (84 to 92 atoms): 25 to 516 s each on 16 vCPUs (AMD EPYC, Intel Xeon).", "r²SCAN+rVV10 single point on a slab in our DFT code, with a search for lower electronic states, 2 runs (84 to 92 atoms): 99 to 214 s each on 16 vCPUs (AMD EPYC, Intel Xeon).", "optB88-vdW single point on a slab in our DFT code, with a search for lower electronic states, 2 runs (84 to 92 atoms): 37 to 43 s each on 16 vCPUs (AMD EPYC).", "RPBE single point on a slab in our DFT code, with a search for lower electronic states, 2 runs (84 to 92 atoms): 48 to 58 s each on 16 vCPUs (Intel Xeon).", "searches for saddles and their ends with a learned potential, and not DFT (92 atoms): 25 s on one shared H100.", "rev-vdW-DF2 force constants of an adsorbate by finite differences in our DFT code, 2 runs (92 atoms): 433 to 685 s each on 16 vCPUs (Intel Xeon)."]}